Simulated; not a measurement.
{"formula": "ScZrRhZn", "space_group": "P4mm", "property": "electric field gradients and quadrupole couplings", "method": {"name": "r²SCAN", "program": "dft", "known_error": "In our tests on 74 crystals, 83 quadrupole couplings of various elements lay typically 10% from the measured ones, and within 25% four times in five, though small ones can be far off."}, "notes": ["The gradients are for atoms at rest. Vzz is the tensor's principal value of largest size. A coupling is the size of eQVzz/h, for the isotope's tabulated quadrupole moment Q (Stone, IAEA, INDC(NDS)-0833, 2021)."], "caution": "Some of these results are doubtful; see the notes after them.", "values": {"sites": {"Sc": {"Vzz_1e21_V_per_m2": -0.54, "asymmetry": 0.0, "Vzz_axis": "along c", "isotope": "45Sc", "quadrupole_coupling_size_MHz": 2.89, "highest_NQR_line_MHz": 0.619}, "Zr": {"Vzz_1e21_V_per_m2": 1.12, "asymmetry": 0.0, "isotope": "91Zr", "quadrupole_coupling_size_MHz": 4.78, "highest_NQR_line_MHz": 1.43}, "Rh": {"Vzz_1e21_V_per_m2": -2.93, "asymmetry": 0.0}, "Zn": {"Vzz_1e21_V_per_m2": 2.53, "asymmetry": 0.0, "isotope": "67Zn", "quadrupole_coupling_size_MHz": 7.47, "highest_NQR_line_MHz": 2.24}}}, "structure": {"cell": {"a": 3.259, "c": 6.684}, "sites": [["Sc", "1a", 0, 0, 0], ["Zr", "1a", 0, 0, 0.487], ["Rh", "1b", 0.5, 0.5, 0.2423], ["Zn", "1b", 0.5, 0.5, 0.7458]], "relaxed_in": "r²SCAN", "starting_structure": "a calculated one from the Alexandria database"}, "ground_state": {"method": "r²SCAN", "program": "dft", "energy_above_hull_meV_per_atom": 60, "magnetic_order": "none"}, "notes_on_the_results": {"notes": ["At Zr, Rh and Zn, a coarser mesh of k-points may change the gradient by up to a quarter, or by 0.04 × 10²¹ V/m² where it is small."]}, "run_times": {"this_property": ["r²SCAN single point with electric field gradients (4 atoms, 13,824 k-points): 23 s on 16 vCPUs (AMD EPYC).", "r²SCAN single point with electric field gradients (4 atoms, 5,408 k-points): 38 s on 4 vCPUs (AMD EPYC).", "Together these used 8.7 vCPU-minutes."]}}